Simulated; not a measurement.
{"formula": "RbUV2O8", "space_group": "P-3m1", "property": "band gap", "method": {"name": "HSE06, without phonons or spin–orbit coupling", "program": "dft", "known_error": "We have no test on such magnets, and in our tests on four magnetic dioxides of actinides HSE06 missed the measured gap by 0.3 eV on average."}, "notes": ["The least direct gap is taken within one spin.", "Spin–orbit coupling, which is left out, splits a partly filled f shell, and may change this gap markedly.", "The remaining notes are on the crystal's structure and ground state.", "The ground state's moments on uranium are the spins alone, without the orbital moments that spin–orbit coupling brings. The real moments on uranium, and their order, may be quite different, or they may vanish.", "r²SCAN+U can choose the wrong magnetic order, or give one to a crystal that really has none."], "caution": "The crystal's structure or ground state is in some doubt; see the notes after the results.", "values": {"band_gap_eV": 3.36, "gap_type": "indirect, but nearly direct", "valence_top_at": "K", "conduction_bottom_at": "A", "least_direct_gap_eV": 3.37, "least_direct_gap_at": "A", "band_gap_with_spin_orbit_eV": null, "sizes_of_the_largest_moments_within_atomic_spheres_μB": {"U": 0.88}}, "structure": {"cell": {"a": 5.808, "c": 7.78}, "sites": [["Rb", "1a", 0, 0, 0], ["U", "1b", 0, 0, 0.5], ["V", "2d", "1/3", "2/3", 0.2599], ["O", "2d", "1/3", "2/3", 0.0531], ["O", "6i", 0.169, 0.831, 0.3335]], "relaxed_in": "r²SCAN+U (U = 1 eV on uranium and 1 eV on V)", "starting_structure": "a calculated one from the Alexandria database"}, "ground_state": {"method": "r²SCAN+U", "program": "dft", "energy_above_hull_meV_per_atom": 14, "band_gap_eV": 2.07, "band_gap_with_spin_orbit_eV": 1.8, "magnetic_order": "ferromagnetic", "kind_of_order_is_decided_in_this_method": false}, "notes_on_the_results": {"notes": ["Both edges belong to the majority spin.", "HSE06 with spin–orbit coupling isn't set up here for magnets. The change that the coupling makes in r²SCAN+U would leave a gap of 3.09 eV, but what it does to this partly filled shell there needn't hold in HSE06.", "The remaining notes are on the crystal's structure and ground state.", "The magnetic order is undecided, since the lowest states are too close to rank with confidence."]}, "run_times": {"this_property": ["HSE06 single point with band energies, 2 runs (12 atoms, 36 k-points, bands at 3 k-points, spin-polarised): 63 s to 1.8 min each on 16 vCPUs (Intel Xeon).", "PBEsol+U single point, 2 runs (12 atoms, 18 k-points, spin-polarised): 8 to 10 s each on 4 vCPUs (Intel Xeon).", "PBEsol+U search for the lowest filling of the orbitals (12 atoms, 18 k-points, spin-polarised, light settings): 67 s on 4 vCPUs (Intel Xeon).", "Together these used 51 vCPU-minutes."]}}